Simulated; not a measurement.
{"formula": "MnTe2", "space_group": "R-3m", "property": "relaxed structure and formation energy", "method": {"name": "r²SCAN+rVV10", "program": "dft", "known_error": "On layered crystals in our tests, it missed measured formation enthalpies by 0.08 eV per atom and volumes by 1.9% on average. Its competing phases and elements may have used any of our builds. Put on one zero, their energies agreed within 0.13 meV per atom in nine of ten, but about one magnetic run in fifty ended in another state."}, "notes": ["The values with spin–orbit coupling rest on a further run, with no atom moved and the spins started along c. All the others leave it out.", "The hull is built from a list of measured and predicted phases of these elements, in the same method. Most of those were relaxed by a learned potential and then loosely by DFT, which in a few left the potential's cell as it was.", "In our tests the cohesive energies of 22 transition metals missed by 0.4 eV per atom on average, and a compound carries its elements' errors in proportion.", "The states at the Fermi level are averaged over about 0.1 eV.", "The formation energy is relative to antiferromagnetic δ-Mn (lower in r²SCAN+rVV10 than its usual form) and trigonal Te.", "r²SCAN+rVV10 can give a metal moments that are too large, or that the real one lacks, and can choose the wrong order.", "r²SCAN's large moments on Mn made several metals' volumes over 5% too large in our tests."], "caution": "Some of these results are doubtful; see the notes after them.", "values": {"formation_energy_eV_per_atom": -0.398, "energy_above_hull_meV_per_atom": 12, "cohesive_energy_eV_per_atom": 3.22, "band_gap_eV": 0.0, "states_at_fermi_level_per_eV_per_atom": 0.45, "unenhanced_sommerfeld_coefficient_mJ_per_K2_per_mol_of_atoms": 1.05, "density_g_per_cm3": 6.38, "volume_Å3_per_atom": 26.9, "magnetic_order": "ferromagnetic", "kind_of_order_is_decided_in_this_method": true, "net_moment_μB_per_formula_unit": 3.12, "formation_energy_with_spin_orbit_eV_per_atom": -0.402, "band_gap_with_spin_orbit_eV": 0.0, "states_at_fermi_level_with_spin_orbit_per_eV_per_atom": 0.44, "dimensions_of_bonding": 2, "is_polar": false, "nearest_neighbours_Å": {"Mn–Te": 2.71}, "neighbours": {"Mn": "6 Te at 2.71 Å [MnTe₆ octahedron]", "Te": "3 Mn at 2.71 Å"}, "shortest_distances_of_other_pairs_Å": {"Mn–Mn": 3.85}, "lowest_mixture_of_other_formulas": [{"formula": "Mn5Te8", "space_group": "C2/m", "share_of_atoms": 0.867, "formation_energy_eV_per_atom": -0.448, "structure_is_by_analogy": true}, {"formula": "Te", "share_of_atoms": 0.133}], "energy_above_that_mixture_meV_per_atom": -9}, "measured": ["Measured on MnTe2 (Pa-3): density 6.15 g/cm³ (from lattice constant).", "Measured on MnTe2 (Pa-3): formation enthalpy -124.7 kJ/mol (powder, 298 K, EMF with liquid electrolyte).", "Measured on MnTe2 (Pa-3): formation enthalpy -125 kJ/mol, or -0.431 eV per atom (at 298 K, from electromotive forces at 300–450 K).", "Measured on MnTe2 (Pa-3): volume 27.89 Å³/atom (diffraction)."], "structure": {"cell": {"a": 3.852, "c": 18.844}, "sites": [["Mn", "3a", 0, 0, 0], ["Te", "6c", 0, 0, 0.2516]], "relaxed_in": "r²SCAN+rVV10", "before_relaxation": {"source": "a calculated one from the Open Quantum Materials Database", "space_group": "C2/m", "cell": {"a": 6.579, "b": 3.799, "c": 6.851, "beta": 107.13}, "sites": [["Mn", "2a", 0, 0, 0], ["Te", "4i", 0.2611, 0, 0.7636]]}}, "notes_on_the_results": {"notes": ["DFT reaches this structure both by itself and after a learned potential has taken the relaxation's first steps. No distortion of lower symmetry was looked for, except any that an order of spins or orbitals brings, so the crystal may be unstable against one.", "The crystal's relaxation began in space group C2/m with 3 atoms in the primitive cell, and ended within 0.03 Å of the higher symmetry of space group R-3m.", "Through its 6 Te, Mn shares edges with 6 Mn.", "The strongest bonds, judged by their lengths, form layers, and the shortest contact between those is Te–Te at 3.90 Å.", "The crystal lies 12 meV per atom above another structure of this formula, one built by analogy with a form of VTe₂, in space group P-3m1. That structure has a formation energy of −0.410 eV per atom and 26.2 Å³ per atom, and is listed with 3 atoms in its primitive cell. On its own mesh of k-points, that structure's gap is zero in r²SCAN+rVV10 (a full calculation may find another magnetic order, and a gap that differs by about 1 eV).", "Another structure of this formula, a measured one (COD 1011352) in space group Pa-3, lies 7 meV per atom below the crystal."]}, "run_times": {"relaxation_and_ground_state": ["The learned potential PET-OMat, first guess at the structure, which DFT may not use (3 atoms): 9 s on 4 vCPUs (AMD EPYC).", "r²SCAN+rVV10 single point, 9 runs (3 atoms, spin-polarised): from 8 s (108 k-points) to 18 s (576 k-points, light settings) on 4 vCPUs (Intel Xeon), summing to 1.9 min.", "r²SCAN+rVV10 single point, 6 runs (spin-polarised, light settings): from 8 s (6 atoms, 243 k-points) to 23 s (12 atoms, 144 k-points) on 16 vCPUs (Intel Xeon), summing to 76 s.", "r²SCAN+rVV10 relaxation, 7 runs (spin-polarised): from 7 s (3 atoms, 500 k-points, 2 steps) to 89 s (6 atoms, 1,445 k-points, 5 steps) on 16 vCPUs (Intel Xeon), summing to 4.2 min.", "r²SCAN+rVV10 relaxation (3 atoms, 196 k-points, spin-polarised, 5 steps): 22 s on 4 vCPUs (Intel Xeon).", "r²SCAN+rVV10 relaxation, 2 runs (6 atoms, 240 k-points, spin-polarised): 85 s (2 steps) and 5.3 min (10 steps) on 16 vCPUs (Intel Xeon).", "r²SCAN+rVV10 relaxation (6 atoms, 588 k-points, spin-polarised, 8 steps): 5.1 min on 32 vCPUs (AMD EPYC).", "r²SCAN+rVV10 single point (6 atoms, 588 k-points, spin-polarised): 60 s on 16 vCPUs (Intel Xeon).", "r²SCAN+rVV10 single point with band energies (3 atoms, 2,890 k-points, bands at 727 k-points, spin-polarised): 39 s on 16 vCPUs (Intel Xeon).", "r²SCAN+rVV10 single point with density of states (3 atoms, 1,728 k-points, spin-polarised): 19 s on 16 vCPUs (Intel Xeon).", "r²SCAN+rVV10+SOC single point with density of states (3 atoms, 1,728 k-points): 51 s on 16 vCPUs (Intel Xeon).", "Together these used 6.9 vCPU-hours."]}}